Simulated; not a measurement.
{"formula": "Ag2ZnZr2F14", "space_group": "C2/m", "property": "surface energy and band edges", "of": {"face": "(0 0 1)", "termination": "half a plane of F, with AgF2 at 1.08 Å beneath it as cut"}, "method": {"name": "r²SCAN on a slab", "program": "dft"}, "notes": ["The cut leaves half of one plane on each side, and a face that ends in a whole plane can have very different values.", "The cut breaks 3.3 Ag–F (2.02 Å) bonds per nm², besides 13.3 Ag–F (2.67 Å) contacts, for the two new faces together.", "The slab is bare and stoichiometric. A learned potential (PET-OMat) chose its cut and starting positions, from which r²SCAN relaxed it, with its middle held.", "The remaining notes are on the crystal's structure and ground state.", "r²SCAN can choose the wrong magnetic order, or give one to a crystal that really has none."], "caution": "Some of these results are doubtful; see the notes after them.", "structure": {"cell": {"a": 9.021, "b": 6.643, "c": 9.157, "beta": 91}, "sites": [["Ag", "4i", 0.1915, 0, 0.3881], ["Zn", "2a", 0, 0, 0], ["Zr", "4i", 0.392, 0, 0.7946], ["F", "2b", 0, 0.5, 0], ["F", "2c", 0, 0, 0.5], ["F", "4i", 0.1926, 0, 0.8866], ["F", "4i", 0.4011, 0, 0.2871], ["F", "8j", 0.0847, 0.202, 0.1428], ["F", "8j", 0.1835, 0.32, 0.3796]], "relaxed_in": "r²SCAN", "starting_structure": "a calculated one from the Materials Project", "slab": {"atoms": 114, "thickness_A": 27.5, "surface_cell": {"a": 5.6, "b": 10.94, "gamma": 102.0}}}, "values": {"surface_energy_J_per_m2": null, "ionisation_energy_eV": null, "electron_affinity_eV": null}, "ground_state": {"method": "r²SCAN", "program": "dft", "energy_above_hull_meV_per_atom": 7, "magnetic_order": "antiferromagnetic"}, "notes_on_the_results": {"notes": ["The slab, or the cell that it's set against, may not have kept the crystal's state of spins and orbitals, since the slab has under a quarter of that cell's gap. So its figures are unreliable, and none is given as a value.", "The remaining notes are on the crystal's structure and ground state.", "Without a U, the gap in r²SCAN of a compound with moments on an open d shell can be several times too narrow."], "on_the_method": {"known_error": "None applies, since it gives no value."}}, "run_times": {"this_property": ["The learned potential PET-OMat, first guess at the structure, which DFT may not use (38 atoms): 11 s on 4 vCPUs (AMD EPYC).", "The learned potential PET-OMat, screening and relaxations of candidate slabs, 6 runs: from 11 s (at most 96 atoms) to 10 min (at most 200 atoms, 9 faces) on 16 vCPUs, summing to 23 min.", "r²SCAN relaxation in a fixed cell, 9 runs (spin-polarised, cell with vacuum): from 2.0 min (76 atoms, 6 k-points, 10 steps) to 10 min (114 atoms, 28 k-points, 8 steps) on 16 vCPUs (AMD EPYC), summing to 53 min.", "r²SCAN relaxation in a fixed cell (114 atoms, 28 k-points, spin-polarised, cell with vacuum, 7 steps): 11 min on 32 vCPUs (AMD EPYC).", "r²SCAN single point, 17 runs (spin-polarised): from 24 s (38 atoms, 24 k-points) to 9.6 min (190 atoms, 12 k-points, cell with vacuum) on 16 vCPUs (AMD EPYC), summing to 59 min.", "r²SCAN single point, 6 runs (spin-polarised, cell with vacuum): from 5.2 min (114 atoms, 50 k-points) to 11 min (114 atoms, 40 k-points) on 32 vCPUs (AMD EPYC), summing to 53 min.", "r²SCAN single point with band energies, 3 runs (spin-polarised): from 17 s (38 atoms, 16 k-points, bands at 1 k-point) to 15 min (190 atoms, 12 k-points, bands at 14 k-points, cell with vacuum) on 16 vCPUs (AMD EPYC), summing to 27 min.", "r²SCAN single point with band energies (114 atoms, 50 k-points, bands at 22 k-points, spin-polarised, cell with vacuum): 6.1 min on 32 vCPUs (AMD EPYC).", "HSE06 single point with band energies (38 atoms, 16 k-points, bands at 3 k-points, spin-polarised): 96 s on 32 vCPUs (AMD EPYC).", "HSE06 single point, 3 runs (spin-polarised, cell with vacuum): from 2.8 h (114 atoms, 4 k-points) to 5.6 h (76 atoms, 8 k-points) on 32 vCPUs, summing to 14 h.", "HSE06 single point, with its SCF unconverged, 2 runs (76 atoms, 8 k-points, spin-polarised, cell with vacuum): 16 to 20 min each on 32 vCPUs (AMD EPYC).", "HSE06 single point, unfinished (76 atoms, 8 k-points, spin-polarised, cell with vacuum): 20 h on 32 vCPUs (AMD EPYC).", "r²SCAN single point, 6 runs (spin-polarised): from 26 s (38 atoms, 24 k-points) to 11 min (190 atoms, 9 k-points, cell with vacuum) on 16 vCPUs (AMD EPYC), summing to 27 min.", "r²SCAN relaxation in a fixed cell, 2 runs (spin-polarised, cell with vacuum): 4.1 min (114 atoms, 4 k-points, 9 steps) and 29 min (190 atoms, 6 k-points, 12 steps) on 16 vCPUs (AMD EPYC).", "r²SCAN single point with band energies (190 atoms, 9 k-points, bands at 14 k-points, spin-polarised, cell with vacuum): 15 min on 16 vCPUs (AMD EPYC).", "Together these used 1203 vCPU-hours.", "These runs were for 8 cuts of its faces together."]}}